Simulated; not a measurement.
{"formula": "RbMnVCl6", "space_group": "C2", "property": "band gap", "method": {"name": "HSE06, without phonons or spin–orbit coupling", "program": "dft", "known_error": "In our tests on 44 magnetic insulators of 3d metals, HSE06 missed the measured gap, mostly an edge of absorption, by 0.7 eV on average, and was usually too wide."}, "notes": ["The least direct gap is taken within one spin.", "Excitations within a partly filled d shell can absorb light far below this gap.", "Coordinates of k are in the reciprocal axes of the conventional cell.", "The remaining notes are on the crystal's structure and ground state.", "The crystal's structure is within 0.1 Å of space group P312.", "r²SCAN+U+rVV10 can choose the wrong magnetic order, or give one to a crystal that really has none.", "With a U, an order of the d orbitals can distort a crystal far more than it really does."], "caution": "The crystal's structure or ground state is in some doubt; see the notes after the results.", "values": {"band_gap_eV": 2.63, "gap_type": "indirect", "valence_top_at": "zone-boundary point k = (0, 0, 0.5)", "conduction_bottom_at": "zone-boundary point k = (0, 1, 0)", "least_direct_gap_eV": 2.69, "least_direct_gap_at": "zone-boundary point k = (0, 1, 0.5)", "sizes_of_the_largest_moments_within_atomic_spheres_μB": {"Mn": 4.49, "V": 1.76}}, "structure": {"cell": {"a": 6.4, "b": 11.09, "c": 7.186, "beta": 90.35}, "sites": [["Rb", "2a", 0, 0, 0], ["Mn", "2b", 0, 0.3331, 0.5], ["V", "2b", 0, 0.6674, 0.5], ["Cl", "4c", 0.125, 0.5075, 0.6969], ["Cl", "4c", 0.1727, 0.8105, 0.6947], ["Cl", "4c", 0.1951, 0.1795, 0.6931]], "relaxed_in": "r²SCAN+U+rVV10 (U = 1.7 eV on Mn and 1 eV on V)", "starting_structure": "a calculated one from the Alexandria database"}, "ground_state": {"method": "r²SCAN+U+rVV10", "program": "dft", "energy_above_hull_meV_per_atom": 25, "band_gap_eV": 1.37, "magnetic_order": "ferromagnetic", "kind_of_order_is_decided_in_this_method": false}, "notes_on_the_results": {"notes": ["Both edges belong to the majority spin.", "The remaining notes are on the crystal's structure and ground state.", "The crystal's relaxation began in space group P312 with 9 atoms in the primitive cell, and didn't keep that symmetry.", "The magnetic order is undecided, since the lowest states are too close to rank with confidence."]}, "run_times": {"this_property": ["HSE06 single point with band energies (9 atoms, 36 k-points, bands at 4 k-points, spin-polarised): 92 s on 16 vCPUs (Intel Xeon)."]}}